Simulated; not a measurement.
{"subject": "A step of wet etching: the Si–H bond of Si(SiH₃)(PH₂)(OH)–H, attacked in water by HF₂⁻, with 3 further water molecules", "context": "The cluster is a free molecule that stands for one site of silicon with phosphorus, with no lattice to hold it. The etchant is met in buffered and dilute HF. Clusters and etchants are crossed systematically, so this needn't be a workable etch, and one step's rate isn't a film's etch rate.", "cluster_smiles": "O[Si:1]([SiH3])(P)[H:2]", "etchant_smiles": "[F-:3].F", "numbered_atoms": "1 is the centre, 2 leaves it, and 3 or an atom like it attacks. Protons on N, O, S and halogens are free to move, so the names are of the starting forms.", "total_charge": -1, "method": {"search": "A learned potential (OrbMol-v2), with a correction for the solvent that we fitted to DFT, searched at random for the complexes, intermediates and saddles, with protons passing directly or by way of the other molecules. It kept only paths on which the named etchant breaks the named bond, though a water may bind the centre too, and which leave the cluster's other bonds whole. So an attack by another of the molecules, on another bond or on a capping group may be faster. Most of that search ran on a quicker network that we taught to copy the potential, which then refined the lowest. All structures are closed shells, so no path by way of radicals, or of the solid's own electrons and holes, was searched.", "structures_and_vibrations": "B3LYP-D4 in PySCF, in a C-PCM continuum of water with SMD's radii (but at least 2 Å for metals), then converged the lowest candidates, followed each saddle downhill to both its ends by relaxations in short steps, and gave the vibrations, by differences of its forces. Its basis is def2-SVP on H to F, and def2-TZVP on heavier atoms without the main groups' f functions, with diffuse functions on N, chalcogens and halogens. Every structure, vibration and energy here is from DFT or beyond. ", "energies": "Final energies are single points by PySCF, in the def2-TZVPD basis with density fitting, in SMD's continuum of water at 25 °C, with SMD18's radii for Br and I and at least 2 Å for each metal. Elements past Kr have def2's scalar-relativistic core potentials, and there is no other relativity, no spin–orbit coupling and no counterpoise correction. The second continuum is C-PCM, with 1.2 times the van der Waals radii (1.32 Å for H, and at least 2.4 Å for metals) and no surface tensions. The values in a vacuum are on the same structures. There most ions with two or more negative charges don't bind their last electrons, which only the basis holds in. CCSD(T) is a composite estimate of its basis limit in a vacuum, with ωB97M-V's solvation energy added: Hartree–Fock in quadruple zeta, MP2's correlation extrapolated from triple and quadruple zeta (both by PySCF), and Psi4's DLPNO-CCSD(T) less its local MP2 in triple zeta, with its normal cut-offs, but for a tight one on pairs and looser ones on triples. The bases are jun-cc-pV(n+d)Z for H, B to F and Al to Cl, cc-pwCVnZ for the d block, and aug-cc-pwCVnZ less its highest diffuse shell for the heavier p block, with core potentials from Cu on. The d block's outer cores and the heavier p block's d shells are correlated, and other cores are frozen. On 14 small reactions of ours, the local approximation was 0.014 eV (0.6% of their mean size) from canonical CCSD(T) on average, and at most 0.04 eV (3%), and bound every complex a little too weakly.", "charges_and_bond_orders": "Charges, Wiberg's bond orders (both in intrinsic atomic orbitals) and frontier levels are ωB97M-V's in SMD. Atoms are numbered by their lines in that point's own structure, and angles are in degrees.", "free_energies": "A free energy adds to each method's energy the zero-point and thermal terms of a rigid rotor and harmonic oscillator, with Grimme's free-rotor entropy for soft modes, at 1 mol/L. Each state is the lowest arrangement that was found for it, with no symmetry number or entropy of conformers, so values are for one bond. Changes of conformer and of hydrogen bonds, the moves of protons away from an intermediate's centre or within the reactants' and products' complexes, and a metal's uptake of water are all taken to be fast.", "barriers_and_rates": "The barrier is the largest rise in free energy along the path, from the separate reactants, their complex, or any intermediate that is reached before that rise's top. B3LYP-D4, with estimated thermal terms, judges which minima off the path are so reached. But where such a minimum seemed deep enough to raise the barrier, and its way in lay within about 30 kJ/mol of that top, ωB97M-V at 25 °C settles it for all methods. Every method's barrier is along the path that is lowest by ωB97M-V, which needn't be its own lowest. Rates are Eyring's, with no tunnelling or recrossing. The continuum is that of pure water at 25 °C at every temperature, which is a rough stand-in for a hot or concentrated bath, and its own entropy is counted in the energy. Bringing molecules together costs a gas's entropy here, so a barrier from the separate reactants probably grows too fast with temperature, by roughly 15 kJ/mol in 100 K, and these rates give no reliable activation energy."}, "known_errors": "These calculations missed their check against measurements, in every method. On 31 measured rates of molecules in water, ωB97M-V's barriers are 13 kJ/mol (17%) off on average, which is over a hundredfold in rate. It orders 49 of 53 clearly different pairs of molecules' rates rightly, but its differences are about as far off as the measured ones are large. Against 19 etch rates of Si, Ge and their compounds, each taken as one site's barrier, it's 27 kJ/mol (30%) off, and orders only 16 of 21 clear pairs rightly, so it doesn't predict selectivities. Its 22 activation energies are 30 kJ/mol (51%) too low on average. No molecule tested an oxidation, fluoride's attack on Si, or any bond of Si or Ge but Si–O, and nothing tested HfO₂, ZrO₂, a low-k film or any III–V compound but AlN. For Si–Si and Si–H bonds, ωB97M-V's barriers are 4 kJ/mol (5%) off on average against five etch rates of silicon, in baths with no oxidant. In our own tests, three new searches in place of the one, with an earlier and less thorough way of following them up, moved 102 barriers by 4 kJ/mol (6%) on average, 13 of them by over 10, and by at most 26. Converging and vibrating the structures again in a triple-zeta basis on every atom moved 21 smaller cases' barriers by 1.2 kJ/mol (1.4%) on average, and by at most 4. The forces leave out the grid's response. Adding it, on a finer grid, moved 34 structures' free energies by 0.3 kJ/mol on average (0.4% of a typical barrier), and by at most 3.", "separate_reactants": {"about": "The zero of every level is the cluster alone at 1 mol/L, and the etchant together with its waters at 1 mol/L, each in the continuum. The etchant's waters are arranged as in a further search, for forms with fewer hydrogen bonds, whose softer vibrations lower the free energy. ", "cluster": {"centre": "Si2", "centre's_charge": 0.83, "centre's_neighbours": [{"atoms": "Si2–H6", "group": "H, which leaves", "length_ang": 1.489, "bond_order": 0.89, "charge": -0.17}, {"atoms": "Si2–O1", "group": "OH", "length_ang": 1.669, "bond_order": 0.74, "charge": -0.91, "hydrogen_bonds_accepted": 0, "angle_from_the_leaving_atom": 110}, {"atoms": "Si2–Si3", "group": "SiH₃", "length_ang": 2.346, "bond_order": 0.97, "charge": 0.37, "angle_from_the_leaving_atom": 111}, {"atoms": "Si2–P4", "group": "PH₂", "length_ang": 2.266, "bond_order": 0.98, "charge": -0.17, "angle_from_the_leaving_atom": 106}], "highest_filled_eV": -9.307, "lowest_empty_eV": 0.944}, "etchant_with_its_waters": {"molecules": "HF₂⁻ + 3 H₂O", "highest_filled_eV": -11.33, "imaginary_modes_counted_as_real_per_cm": ["52i"]}}, "mechanism": "associative: the centre takes a new group, and the bond breaks afterwards", "lowest_path_found": [{"point": "the reactants' complex", "molecules": "Si₂H₇PO + HF₂⁻ + 3 H₂O", "free_energy_at_25_C_kJ_per_mol": {"ωB97M-V": 33.4, "PBE0-D3(BJ)": 26.5, "r²SCAN-D4": 21.2, "LC-ωPBE-D3(BJ)": 36.1, "CCSD(T)": 39.0, "ωB97M-V in C-PCM": 26.9}, "energy_without_thermal_terms_by_ωB97M-V_kJ_per_mol": -39.4, "centre": "Si2", "centre's_charge": 0.83, "centre's_neighbours": [{"atoms": "Si2–H5", "group": "H, which leaves", "length_ang": 1.486, "bond_order": 0.91, "charge": -0.15}, {"atoms": "Si2–O1", "group": "OH", "length_ang": 1.658, "bond_order": 0.75, "charge": -0.91, "hydrogen_bonds_accepted": 1, "angle_from_the_leaving_atom": 106}, {"atoms": "Si2–Si3", "group": "SiH₃", "length_ang": 2.353, "bond_order": 0.95, "charge": 0.33, "angle_from_the_leaving_atom": 109}, {"atoms": "Si2–P4", "group": "PH₂", "length_ang": 2.267, "bond_order": 0.98, "charge": -0.16, "angle_from_the_leaving_atom": 107}]}, {"point": "saddle 1", "what": "Between the two ends of its descents, Si2–F6 forms.", "unstable_mode_per_cm": "106i", "that_mode_mostly_changes": ["Si2–F6"], "free_energy_at_25_C_kJ_per_mol": {"ωB97M-V": 63.9, "PBE0-D3(BJ)": 62.8, "r²SCAN-D4": 56.1, "LC-ωPBE-D3(BJ)": 68.3, "CCSD(T)": 73.9, "ωB97M-V in C-PCM": 56.6}, "energy_without_thermal_terms_by_ωB97M-V_kJ_per_mol": -14.7, "centre": "Si2", "centre's_charge": 0.86, "centre's_neighbours": [{"atoms": "Si2–H5", "group": "H, which leaves", "length_ang": 1.505, "bond_order": 0.85, "charge": -0.22}, {"atoms": "Si2–O1", "group": "OH", "length_ang": 1.69, "bond_order": 0.7, "charge": -0.87, "hydrogen_bonds_accepted": 1, "angle_from_the_leaving_atom": 96}, {"atoms": "Si2–Si3", "group": "SiH₃", "length_ang": 2.338, "bond_order": 0.94, "charge": 0.37, "angle_from_the_leaving_atom": 107}, {"atoms": "Si2–P4", "group": "PH₂", "length_ang": 2.271, "bond_order": 0.93, "charge": -0.16, "angle_from_the_leaving_atom": 101}, {"atoms": "Si2–F6", "group": "F", "length_ang": 2.287, "bond_order": 0.15, "charge": -0.72, "hydrogen_bonds_accepted": 1, "angle_from_the_leaving_atom": 175}]}, {"point": "intermediate 1", "what": "an adduct", "molecules": "Si₂H₇POF⁻ + HF + 3 H₂O", "free_energy_at_25_C_kJ_per_mol": {"ωB97M-V": 42.7, "PBE0-D3(BJ)": 47.4, "r²SCAN-D4": 40.2, "LC-ωPBE-D3(BJ)": 47.5, "CCSD(T)": 51.9, "ωB97M-V in C-PCM": 34.2}, "energy_without_thermal_terms_by_ωB97M-V_kJ_per_mol": -29.5, "centre": "Si2", "centre's_charge": 0.89, "centre's_neighbours": [{"atoms": "Si2–H5", "group": "H, which leaves", "length_ang": 1.485, "bond_order": 0.89, "charge": -0.19}, {"atoms": "Si2–O1", "group": "OH", "length_ang": 1.842, "bond_order": 0.48, "charge": -0.85, "hydrogen_bonds_accepted": 1, "angle_from_the_leaving_atom": 90}, {"atoms": "Si2–Si3", "group": "SiH₃", "length_ang": 2.357, "bond_order": 0.93, "charge": 0.3, "angle_from_the_leaving_atom": 122}, {"atoms": "Si2–P4", "group": "PH₂", "length_ang": 2.28, "bond_order": 0.93, "charge": -0.18, "angle_from_the_leaving_atom": 118}, {"atoms": "Si2–F6", "group": "F", "length_ang": 1.842, "bond_order": 0.36, "charge": -0.66, "hydrogen_bonds_accepted": 1, "angle_from_the_leaving_atom": 87}]}, {"point": "saddle 2", "what": "Between the two ends of its descents, Si2–H5 breaks and H17 moves from F7 to H5.", "unstable_mode_per_cm": "214i", "that_mode_mostly_changes": ["H5–H17", "F7–H17", "Si2–H5"], "free_energy_at_25_C_kJ_per_mol": {"ωB97M-V": 66.9, "PBE0-D3(BJ)": 60.3, "r²SCAN-D4": 45.2, "LC-ωPBE-D3(BJ)": 74.9, "CCSD(T)": 76.8, "ωB97M-V in C-PCM": 59.2}, "energy_without_thermal_terms_by_ωB97M-V_kJ_per_mol": -0.7, "centre": "Si2", "centre's_charge": 1.13, "centre's_neighbours": [{"atoms": "Si2–H5", "group": "H₂, which leaves", "length_ang": 1.846, "bond_order": 0.34, "charge": -0.32}, {"atoms": "Si2–O1", "group": "OH", "length_ang": 1.673, "bond_order": 0.71, "charge": -0.89, "hydrogen_bonds_accepted": 1, "angle_from_the_leaving_atom": 89}, {"atoms": "Si2–Si3", "group": "SiH₃", "length_ang": 2.338, "bond_order": 0.91, "charge": 0.31, "angle_from_the_leaving_atom": 80}, {"atoms": "Si2–P4", "group": "PH₂", "length_ang": 2.273, "bond_order": 0.91, "charge": -0.18, "angle_from_the_leaving_atom": 81}, {"atoms": "Si2–F6", "group": "F", "length_ang": 1.696, "bond_order": 0.49, "charge": -0.65, "hydrogen_bonds_accepted": 0, "angle_from_the_leaving_atom": 177}], "other_changing_bonds": [{"atoms": "H5–H17", "length_ang": 1.039, "bond_order": 0.38}, {"atoms": "F7–H17", "length_ang": 1.116, "bond_order": 0.43}]}, {"point": "the products' complex", "molecules": "Si₂H₆POF₂⁻ + H₂ + 3 H₂O", "free_energy_at_25_C_kJ_per_mol": {"ωB97M-V": -73.3, "PBE0-D3(BJ)": -56.1, "r²SCAN-D4": -75.5, "LC-ωPBE-D3(BJ)": -60.5, "CCSD(T)": -67.7, "ωB97M-V in C-PCM": -79.3}, "energy_without_thermal_terms_by_ωB97M-V_kJ_per_mol": -129.2, "centre": "Si2", "centre's_charge": 1.3, "centre's_neighbours": [{"atoms": "Si2–H5", "group": "H₂, which leaves", "length_ang": 3.595, "bond_order": 0, "charge": 0.0}, {"atoms": "Si2–O1", "group": "OH", "length_ang": 1.7, "bond_order": 0.68, "charge": -0.87, "hydrogen_bonds_accepted": 1}, {"atoms": "Si2–Si3", "group": "SiH₃", "length_ang": 2.351, "bond_order": 0.9, "charge": 0.29}, {"atoms": "Si2–P4", "group": "PH₂", "length_ang": 2.286, "bond_order": 0.87, "charge": -0.21}, {"atoms": "Si2–F6", "group": "F", "length_ang": 1.727, "bond_order": 0.46, "charge": -0.67, "hydrogen_bonds_accepted": 0}, {"atoms": "Si2–F7", "group": "F", "length_ang": 1.803, "bond_order": 0.4, "charge": -0.65, "hydrogen_bonds_accepted": 1}]}], "barrier": {"at_25_C_kJ_per_mol": {"ωB97M-V": 66.9, "PBE0-D3(BJ)": 62.8, "r²SCAN-D4": 56.1, "LC-ωPBE-D3(BJ)": 74.9, "CCSD(T)": 76.8, "ωB97M-V in C-PCM": 59.2}, "range_over_the_methods_kJ_per_mol": 20.7, "that_range_as_percent_of_ωB97M-V's_barrier": 31, "by_ωB97M-V_it_runs": "from the separate reactants to saddle 2", "its_parts_by_ωB97M-V_kJ_per_mol": {"energy_in_a_vacuum": -62.4, "the_continuum": 61.6, "zero_point_energy": 6.1, "thermal_enthalpy": -6.1, "minus_T_times_entropy": 67.6}, "the_same_rise_by_the_structures'_B3LYP-D4_kJ_per_mol": 78.0}, "rates": [{"celsius": 25, "barrier_by_ωB97M-V_kJ_per_mol": 66.9, "log10_of_the_rate_per_second_with_1_mol_per_L_of_etchant": {"ωB97M-V": 1.1, "PBE0-D3(BJ)": 1.8, "r²SCAN-D4": 3.0, "LC-ωPBE-D3(BJ)": -0.3, "CCSD(T)": -0.7, "ωB97M-V in C-PCM": 2.4}, "log10_of_the_dilute_rate_constant_from_the_separate_reactants_by_ωB97M-V_L_per_mol_s": 1.1}, {"celsius": 80, "barrier_by_ωB97M-V_kJ_per_mol": 78.7, "log10_of_the_rate_per_second_with_1_mol_per_L_of_etchant": {"ωB97M-V": 1.2, "PBE0-D3(BJ)": 1.7, "r²SCAN-D4": 2.7, "LC-ωPBE-D3(BJ)": 0.0, "CCSD(T)": -0.2, "ωB97M-V in C-PCM": 2.4}}], "net_reaction": {"about": "That bond's reaction with the neutral reagent, between separate molecules in the continuum with no explicit water, each at 1 mol/L but for water, which is pure. Against eight measured equilibria, ωB97M-V's net reactions are 28 kJ/mol (109%) too favourable for the four in which HF replaces a borate's OH, and 6 (47%) off on average for the rest. Against the NBS tables (Wagman et al., J. Phys. Chem. Ref. Data 11, Suppl. 2, 1982), ωB97M-V in SMD hydrates a lone HF 14 kJ/mol (43%) too weakly, and a water 4 kJ/mol (16%) too strongly, which by itself makes the side with HF too high.", "smiles": "F + O[SiH]([SiH3])P >> O[Si](F)([SiH3])P + [H][H]", "free_energy_at_25_C_kJ_per_mol": {"ωB97M-V": -114.3, "PBE0-D3(BJ)": -104.2, "r²SCAN-D4": -120.5, "LC-ωPBE-D3(BJ)": -108.1, "CCSD(T)": -111.7, "ωB97M-V in C-PCM": -118.9}, "energy_without_thermal_terms_by_ωB97M-V_kJ_per_mol": -110.0}, "starts_in_the_search": 9396, "series": ["Si(SiH₃)(OH)R–H, in which what changes is the group R on the centre", "Si(SiH₃)(PH₂)(OH)–H with each etchant"], "structures_ang": {"the separate cluster": ["O -1.506 -0.118 1.108", "Si 0.086 -0.222 0.619", "Si 0.532 1.762 -0.550", "P 0.553 -2.002 -0.704", "H -1.890 -0.876 1.577", "H 0.977 -0.358 1.804", "H 1.969 1.801 -0.930", "H 0.224 2.951 0.287", "H -0.291 1.823 -1.787", "H -0.563 -1.811 -1.563", "H -0.093 -2.950 0.138"], "the reactants' complex": ["O 1.026 0.918 0.560", "Si -0.126 2.053 0.928", "Si -2.226 1.082 1.356", "P -0.420 3.638 -0.666", "H 0.358 2.745 2.151", "F -1.278 -1.410 -1.878", "F -1.335 -2.512 0.123", "O 1.125 -0.242 -1.808", "O 2.622 -2.295 -0.654", "O 0.895 -1.780 1.436", "H 1.043 0.531 -0.370", "H -2.827 0.540 0.109", "H -3.148 2.113 1.907", "H -2.114 -0.022 2.345", "H -0.645 2.703 -1.713", "H 0.964 3.808 -0.942", "H -1.320 -1.965 -0.875", "H 1.707 -0.991 -1.542", "H 0.230 -0.652 -1.898", "H 2.042 -2.216 0.145", "H 2.443 -3.179 -1.009", "H 0.934 -0.812 1.288", "H 0.050 -2.054 1.006"], "saddle 1": ["O 1.433 0.084 -0.245", "Si 0.343 1.129 -1.005", "Si 0.467 3.381 -0.392", "P -1.738 0.296 -1.370", "H 0.932 1.014 -2.384", "F -0.445 1.141 1.142", "F 1.393 -1.731 3.157", "O -1.239 -2.755 0.103", "O 1.375 -2.621 -0.766", "O -0.753 -1.116 2.261", "H 1.272 0.066 0.713", "H 1.417 3.576 0.739", "H -0.860 3.911 0.020", "H 0.948 4.250 -1.508", "H -2.494 1.347 -0.796", "H -1.875 0.728 -2.716", "H 1.496 -2.778 -1.715", "H -0.962 -1.740 1.520", "H -1.658 -2.065 -0.446", "H -0.316 -2.798 -0.249", "H 1.458 -1.644 -0.655", "H -0.669 -0.207 1.827", "H 0.477 -1.467 2.766"], "intermediate 1": ["O -0.931 0.027 -1.763", "Si 0.528 0.640 -0.821", "Si 1.088 -1.490 0.020", "P 1.490 1.414 -2.737", "H -0.353 1.566 -0.065", "F 1.933 1.362 0.127", "F -0.845 -1.824 -3.244", "O -1.273 -0.139 2.532", "O 0.992 1.460 2.654", "O -2.806 -0.353 0.248", "H -1.681 -0.116 -1.136", "H 1.795 -1.462 1.332", "H 2.007 -2.181 -0.934", "H -0.094 -2.384 0.177", "H 1.157 0.324 -3.581", "H 2.815 0.977 -2.476", "H 1.642 1.046 3.242", "H -0.479 0.449 2.580", "H -1.796 0.079 3.317", "H -0.875 -0.994 -2.575", "H 1.418 1.459 1.766", "H -2.271 -0.225 1.070", "H -3.461 0.361 0.264"], "saddle 2": ["O -1.155 -0.674 0.178", "Si 0.263 -1.561 0.143", "Si 2.224 -0.457 0.775", "P 0.277 -3.388 -1.209", "H 0.711 -0.749 -1.453", "F -0.110 -2.373 1.585", "F 0.648 0.914 -2.822", "O -1.711 1.378 -1.518", "O -1.371 1.017 2.322", "O -1.449 3.160 0.599", "H -1.322 0.007 -0.524", "H 3.327 -0.857 -0.143", "H 2.034 1.014 0.626", "H 2.691 -0.704 2.171", "H 0.725 -4.355 -0.268", "H 1.555 -3.148 -1.775", "H 0.693 0.050 -2.116", "H -0.900 1.392 -2.067", "H -1.586 2.088 -0.844", "H -1.353 0.328 1.613", "H -2.199 0.867 2.803", "H -0.584 3.596 0.634", "H -1.407 2.454 1.290"], "the products' complex": ["O -0.248 -1.020 -0.471", "Si -0.734 0.493 0.134", "Si -2.890 0.739 1.036", "P 0.845 2.145 0.205", "H -3.083 -1.704 -1.472", "F -1.183 0.949 -1.471", "F -0.183 -0.025 1.771", "O 3.454 -0.009 -0.414", "O 1.762 -1.094 -2.327", "O 2.371 -1.143 1.947", "H 0.084 -1.615 0.219", "H -2.875 1.734 2.148", "H -3.923 1.196 0.064", "H -3.380 -0.541 1.626", "H 0.616 2.606 1.525", "H 0.126 3.181 -0.442", "H 0.982 -1.106 -1.719", "H 2.783 -0.791 1.127", "H -3.840 -1.629 -1.458", "H 1.913 -2.022 -2.562", "H 2.934 -0.443 -1.133", "H 2.990 0.840 -0.288", "H 1.481 -0.740 1.956"]}, "run_times": ["search by a learned potential (OrbMol-v2) plus a model of solvation, 4 runs (11 to 23 atoms): 25 to 1,401 s each on 16 vCPUs (AMD EPYC).", "convergence of saddles, with the descents to their ends, by B3LYP-D4 in C-PCM water, in PySCF, 2 runs (23 atoms): 628 to 785 s each on 8 vCPUs (AMD EPYC).", "relaxation of the lowest candidates by B3LYP-D4 in C-PCM water, in PySCF, 3 runs (23 atoms): 347 to 488 s each on 8 vCPUs (AMD EPYC).", "vibrations by B3LYP-D4 in C-PCM water, in PySCF, 5 runs (23 atoms): 537 to 607 s each on 16 vCPUs (AMD EPYC, Intel Xeon).", "relaxation of the lowest candidates by B3LYP-D4 in C-PCM water, in PySCF, 5 runs (2 to 12 atoms): 12 to 126 s each on 4 vCPUs (AMD EPYC).", "vibrations by B3LYP-D4 in C-PCM water, in PySCF, 5 runs (2 to 12 atoms): 4 to 189 s each on 4 vCPUs (AMD EPYC).", "search by a learned potential (OrbMol-v2) plus a model of solvation, 2 runs (2 atoms): 11 to 13 s each on 4 vCPUs (AMD EPYC).", "def2-TZVPD single points in PySCF, in four functionals in SMD water, and in ωB97M-V also in C-PCM and a vacuum, 10 runs (2 to 23 atoms): 5 to 736 s each on 4 vCPUs (AMD EPYC, Intel Xeon)."]}